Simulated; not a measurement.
{"formula": "BaLaAgS3", "space_group": "Pnma", "property": "lattice thermal conductivity", "of": {"temperature_K": 600}, "method": {"name": "the phonons' Boltzmann equation with three-phonon, four-phonon and isotope scattering, and wave-like tunnelling between branches, on forces from r²SCAN+rVV10", "program": "The DFT code, phono3py 4.13 and FourPhonon 1.3, with our own scripts for the force constants", "known_error": "In our test of r²SCAN near 300 K on 7 crystals with such strongly damped phonons, it was typically a factor of 1.4 from the measured value, and mostly too low."}, "notes": ["The crystal is taken as perfectly ordered, and any mixing of its elements on one kind of site, as in a solid solution, would usually lower the conductivity, and greatly if their masses differ widely.", "The conductivity is a mean over directions, for the perfect lattice as it is at 0 K, whether or not that survives to this temperature.", "The force constants were fitted to the forces in 58 randomly displaced supercells, with Born charges found by perturbation theory with r²SCAN.", "The strongest bonds set the cubic forces' share, which says little of a loosely held atom.", "The carriers' medians are weighted by the heat that each mode carries, and that of the free path needn't be the product of the other two. These medians follow whichever modes still carry the heat, so more scattering can raise them.", "Branches are counted from the lowest at each wavevector.", "The phonons' mesh has 325 wavevectors, and a listed mode's share of the heat is that of all its equivalent wavevectors together. The modes nearest Γ also stand for the longer waves that the mesh misses, so their shares, and those of the lowest frequencies, depend on the mesh. The four-phonon rates are sampled at random, so the lifetime and share of a mode that is scattered mostly that way can be far off.", "Tunnelling between branches is in the conductivity, and is left out of the shares of the heat and of the medians.", "Wavevectors q are in the reciprocal axes of the conventional cell.", "The remaining notes are on the crystal's structure and ground state.", "r²SCAN+rVV10 puts Cu's and Ag's filled d levels too high, so such a compound's gap is typically 0.6 to 1.1 eV too narrow, and can close."], "caution": "Some of these results are doubtful; see the notes after them.", "values": {"conductivity_W_per_m_K": 0.86, "conductivity_by_axis_W_per_m_K": {"a": 0.67, "b": 1.2, "c": 0.66}, "isotopically_pure_conductivity_W_per_m_K": 0.86, "conductivity_in_100_nm_grains_W_per_m_K": 0.76, "conductivity_by_axis_within_one_100_nm_grain_W_per_m_K": {"a": 0.62, "b": 1.1, "c": 0.53}, "frequency_below_which_heat_is_carried_in_100_nm_grains_cm-1": {"50%": 49, "90%": 119}, "percent_of_heat_by_the_lowest_three_branches_in_100_nm_grains": 35, "lattice_thermal_diffusivity_mm2_per_s": 0.55, "isochoric_heat_capacity_MJ_per_m3_K": 1.57, "heat_carriers": {"median_free_path_nm": 6.9, "median_speed_km_per_s": 1.7, "median_lifetime_ps": 4.5, "percent_of_heat_capacity_that_carries_half_the_heat": 1.5}, "frequency_below_which_heat_is_carried_cm-1": {"50%": 44, "90%": 117}, "percent_of_heat_by_frequency_cm-1": {"0 to 20": 20, "20 to 40": 27, "40 to 60": 21, "60 to 80": 10, "80 to 100": 6, "100 to 120": 9, "120 to 140": 5, "over 140": 3}, "percent_of_heat_by_branch": {"1": 13, "2": 16, "3": 13, "4": 10, "5": 5, "6": 4, "7 to 72": 39}, "modes_that_carry_the_most_heat": [{"branch": 3, "at": "q = (0, 0, 1/5)", "equivalent_wavevectors": 2, "frequency_cm-1": 18, "speed_km_per_s": 3.5, "lifetime_ps": 50, "percent_of_heat": 5.6}, {"branch": 2, "at": "q = (0, 1/13, 1/5)", "equivalent_wavevectors": 4, "frequency_cm-1": 17, "speed_km_per_s": 2.2, "lifetime_ps": 34, "percent_of_heat": 3.1}, {"branch": 4, "at": "q = (0, 1/13, 1/5)", "equivalent_wavevectors": 4, "frequency_cm-1": 34, "speed_km_per_s": 4.1, "lifetime_ps": 7.3, "percent_of_heat": 2.4}, {"branch": 2, "at": "q = (1/5, 0, 0)", "equivalent_wavevectors": 2, "frequency_cm-1": 15, "speed_km_per_s": 2.3, "lifetime_ps": 25, "percent_of_heat": 1.7}, {"branch": 1, "at": "q = (0, 1/13, 0)", "equivalent_wavevectors": 2, "frequency_cm-1": 14, "speed_km_per_s": 2.3, "lifetime_ps": 26, "percent_of_heat": 1.7}, {"branch": 3, "at": "q = (0, 1/13, 0)", "equivalent_wavevectors": 2, "frequency_cm-1": 27, "speed_km_per_s": 4.4, "lifetime_ps": 7.0, "percent_of_heat": 1.6}, {"branch": 4, "at": "q = (1/5, 1/13, 1/5)", "equivalent_wavevectors": 8, "frequency_cm-1": 40, "speed_km_per_s": 3.0, "lifetime_ps": 5.1, "percent_of_heat": 1.6}, {"branch": 1, "at": "q = (1/5, 1/13, 1/5)", "equivalent_wavevectors": 8, "frequency_cm-1": 20, "speed_km_per_s": 2.0, "lifetime_ps": 9.8, "percent_of_heat": 1.3}], "heat_capacity_weighted_anharmonic_linewidth_percent_of_frequency": 5.1, "cubic_forces_at_classical_thermal_displacements_percent_of_harmonic": 29, "four_phonon_percent_of_heat_carrying_phonons_scattering": 16, "tunnelling_percent_of_conductivity": 20}, "structure": {"cell": {"a": 10.778, "b": 4.237, "c": 13.64}, "sites": [["Ag", "4c", 0.2388, 0.25, 0.2227], ["Ba", "4c", 0.2713, 0.25, 0.4978], ["La", "4c", 0.0109, 0.25, 0.7407], ["S", "4c", 0.0466, 0.25, 0.1171], ["S", "4c", 0.2568, 0.25, 0.8298], ["S", "4c", 0.4208, 0.25, 0.1067]], "relaxed_in": "r²SCAN+rVV10", "starting_structure": "a calculated one from the Open Quantum Materials Database"}, "ground_state": {"method": "r²SCAN+rVV10", "program": "dft", "energy_above_hull_meV_per_atom": 0, "magnetic_order": "none"}, "notes_on_the_results": {"notes": ["The conductivity would be 20% higher without four-phonon scattering, and 1% lower in the relaxation-time approximation.", "Our own correction for the longest sound waves, which phono3py's mesh samples poorly, gives 9% of the conductivity.", "The grains' walls are taken to scatter every phonon. The conductivity in grains includes 0.17 W/(m K) of tunnelling, which was calculated again with the walls' scattering added to the modes' widths. The values by axis within one grain include tunnelling.", "Tunnelling isn't calculated again for the mean values without four-phonon scattering and with one isotope of each element, but is held at 0.17 W/(m K).", "By the fitted force constants, the lowest optical mode at Γ is 25 cm⁻¹, moving the atoms mostly along a, with 43% of its kinetic energy on Ba, 28% on La, 16% on S and 12% on Ag; and the lowest mode of the waves that double the cell, at q = (0, 0, 1/2), is 21 cm⁻¹, moving the atoms mostly along a, with 29% of its kinetic energy on La, 28% on Ba, 23% on Ag and 20% on S. Under 40 cm⁻¹ the fit can be off by tens of cm⁻¹, and can hide a weak instability. A mode can be low because its atoms are heavy, so these shares needn't show which atom is held most loosely.", "At 600 K its phonons are strongly damped. Heat then also shifts their frequencies, which is left out, and can change the value by a third or more.", "A separate calculation of its harmonic spectrum, by frozen waves, found no imaginary mode at its own wavevectors.", "The remaining notes are on the crystal's structure and ground state.", "Learned potentials relaxed some other structures of this formula and put them higher, and DFT didn't calculate them, so one may still be lower."]}, "run_times": {"this_property": ["Drawing of randomly displaced supercells: 2 s on 4 vCPUs (AMD EPYC).", "r²SCAN+rVV10 single point, 62 runs: from 11 s (72 atoms, 4 k-points) to 3.4 min (120 atoms, 2×2×2 k-mesh) on 16 vCPUs, summing to 36 min.", "r²SCAN DFPT permittivity and Born charges with their ground state (24 atoms, 32 k-points, further k-points of its own for the field's response): 41 s on 16 vCPUs (AMD EPYC).", "phono3py and FourPhonon, phonon Boltzmann transport with three-phonon scattering and randomly sampled four-phonon processes, after a fit of force constants to given forces (24 atoms, 325 three-phonon q-points): 5.4 min on 16 vCPUs (AMD EPYC).", "Together these used 11 vCPU-hours."]}}